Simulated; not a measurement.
{"formula": "La2Pd4InAl3", "space_group": "P-4m2", "property": "plasma frequency and Fermi velocity", "method": {"name": "r²SCAN", "program": "The DFT code and BoltzTraP2 26.3.1", "known_error": "In our tests on 28 metals, its plasma frequencies missed the measured ones by 13% in the median and were mostly too high, most of all in the magnets Fe and FeSn, at 1.7 and 2.6 times the measured."}, "notes": ["BoltzTraP2 interpolated the bands from 660 irreducible k-points. The sums over the Fermi surface are at 300 K, without spin–orbit coupling. The plasma frequency is Drude's, unscreened. All electrons are taken to have one mean free path λ, which isn't calculated. Correlations that make electrons heavier are left out."], "values": {"plasma_frequency_eV": 4.22, "rms_fermi_velocity_1e5_m_per_s": 4.57, "resistivity_times_mean_free_path_1e-16_ohm_m2": 13.8, "lowest_plasma_frequency_eV": 2.76, "highest_plasma_frequency_eV": 4.79, "resistivity_times_mean_free_path_along_best_axis_1e-16_ohm_m2": 10.6, "resistivity_times_mean_free_path_along_worst_axis_1e-16_ohm_m2": 34.7}, "structure": {"cell": {"a": 4.486, "c": 10.176}, "sites": [["La", "2g", 0, 0.5, 0.2426], ["Pd", "1a", 0, 0, 0], ["Pd", "1b", 0.5, 0.5, 0], ["Pd", "2g", 0, 0.5, 0.6428], ["In", "1c", 0.5, 0.5, 0.5], ["Al", "1d", 0, 0, 0.5], ["Al", "2g", 0, 0.5, 0.886]], "relaxed_in": "r²SCAN", "starting_structure": "a calculated one from the Alexandria database"}, "ground_state": {"method": "r²SCAN", "program": "dft", "energy_above_hull_meV_per_atom": 43, "magnetic_order": "none"}, "notes_on_the_results": {"notes": ["The plasma frequency is 4.79 eV in the ab plane and 2.76 along c, with a root mean square of 4.22. On their own k-mesh, these sums have 0.67 states per eV and atom at the Fermi level.", "The resistivity times λ is 10.6 × 10⁻¹⁶ Ω m² in the ab plane and 34.7 along c, with a harmonic mean of 13.8."]}, "run_times": {"this_property": ["r²SCAN single point with band energies (10 atoms, 216 k-points, bands at 50 k-points): 24 s on 4 vCPUs (AMD EPYC).", "r²SCAN single point with band energies, 6 runs (10 atoms, 216 k-points): from 14 s (bands at 115 k-points) to 43 s (bands at 320 k-points) on 16 vCPUs (AMD EPYC), summing to 2.9 min.", "BoltzTraP2, band interpolation and Boltzmann transport, 4 runs (10 atoms, 8 bands): from 3 s (50 irreducible k-points) to 6 s (660 irreducible k-points) on 4 vCPUs (AMD EPYC), summing to 17 s.", "Together these used 48 vCPU-minutes."]}}